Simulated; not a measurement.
{"formula": "BaNiRu2O8", "space_group": "C2/m", "property": "Bader charges", "method": {"name": "r²SCAN+U (U = 2.4 eV on Ni), with Bader's analysis of the density", "program": "our DFT code", "known_error": "In our tests on over 100 crystals, our DFT code's and VASP's mean charges of an element differed by 0.01 e in the median, and by about 0.3 e at most, in perchlorates, where our DFT code's match a calculation with all the electrons."}, "notes": ["Sites are numbered by element in the order of the structure's list, and are given only where an element's atoms differ by 0.05 e or more.", "A Bader charge is not an oxidation state: in a salt it's usually smaller, and in an alloy it also counts how the atoms share the space.", "Our own script averages the atoms' charges, and gives any maximum of the density on a bond between two like atoms of a non-metal or metalloid to those atoms.", "The remaining notes are on the crystal's structure and ground state.", "r²SCAN+U can choose the wrong magnetic order, or give one to a crystal that really has none."], "caution": "The crystal's structure or ground state is in some doubt; see the notes after the results.", "structure": {"cell": {"a": 8.417, "b": 5.719, "c": 7.724, "beta": 95.92}, "sites": [["Ba", "2a", 0, 0, 0], ["Ni", "2c", 0, 0, 0.5], ["Ru", "4i", 0.3833, 0, 0.7008], ["O", "4i", 0.2362, 0, 0.5238], ["O", "4i", 0.3117, 0, 0.9087], ["O", "8j", -0.0007, 0.2408, 0.3038]], "relaxed_in": "r²SCAN+U (U = 2.4 eV on Ni)", "starting_structure": "a calculated one from the Alexandria database"}, "values": {"mean_charges_e": {"Ba": 1.7, "Ni": 1.42, "Ru": 2.11, "O": -0.92}, "charges_of_unlike_sites_e": {"O1": -0.84, "O2": -0.93, "O3": -0.95}, "mean_basin_volumes_Å3": {"Ba": 25.4, "Ni": 8.4, "Ru": 12.5, "O": 15.5}}, "ground_state": {"method": "r²SCAN+U", "program": "our DFT code", "energy_above_hull_meV_per_atom": 88, "magnetic_order": "antiferromagnetic"}, "notes_on_the_results": {"notes": ["The remaining notes are on the crystal's structure and ground state.", "The crystal has moments on Ru, which has no U, and in our tests on such compounds the gap in r²SCAN+U was typically a third of HSE06's.", "The ground state leaves out spin–orbit coupling, which is strong on Ru, and can change or remove the moments, and with them the order and any gap."]}, "run_times": {"this_property": ["Our DFT code, r²SCAN+U single point with Bader charges (24 atoms, 98 k-points, spin-polarised): 44 s on 16 vCPUs (AMD EPYC)."]}}